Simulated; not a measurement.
{"material": "amorphous Ge₄₂Se₅₈", "family": "infrared chalcogenide glasses", "design": {"base": "Ge", "second": "Se", "second_percent": 58, "third": null, "third_percent": 0, "fourth": null, "fourth_percent": 0}, "nominal_atomic_percent": {"Ge": 42.0, "Se": 58.0}, "method": "One cell of this glass, which learned potentials quenched from the melt and DFT then relaxed. One cell's values scatter about the glass's. The melts were cooled under a load, which was chosen to bring six trial glasses near their measured densities. So fast a quench leaves more disorder than a real glass has, and the composition may really crystallise or unmix. VASP then calculated the cells in r²SCAN+rVV10 at one k-point, without spin. A learned potential proposes how the ions follow a strain or a field, and directions in which it slides are pinned. That can leave one cell's modulus a fifth too high. The moduli are Voigt's averages, an upper bound. Neighbours are counted within 0.4 Å of the sum of their covalent radii but not across four-membered rings, and their means are over the atoms. The mean bond length averages each kind of bond's median. The formation energy is from the elements' crystals and molecules, with no correction. The electrons' responses are plain r²SCAN's. The spectrum is of independent electrons on a finer mesh, with the empty bands raised by HSE06's shift. Tauc's line is fitted where α is 100,000 to 400,000 per cm. The index is at 1550 nm, from that spectrum alone. The index leaves out the defects' absorption, below the Tauc gap or under 0.25 eV in r²SCAN. A nearly gapless cell's index can be a fifth from the others'.", "check_against_measurements": {"summary": "Against measurements on chalcogenide films and glasses, this method's mean error, and its root-mean-square error in a change, were: density 3% low and 4% (32 cases, and 1 with no value); Young's modulus 14% low and 20% (32 cases); index 7% high and 11% (18 cases); dielectric constant κ 4% high and 24% (8 cases, and 2 with no value); Tauc gap 22% low and 29% (27 cases). Over amorphous materials of all sorts, they were 1% high and 2% for 50 bond lengths, and 1% high and 13% for 53 coordination numbers. Between like materials the Tauc gap did no better than predicting no change. There were too few cases to judge dielectric constant κ. No formation energy or thermal conductivity was compared.", "properties": {"density": {"bar": "met", "least_change_taken_as_resolved": "10%"}, "Young's modulus": {"bar": "missed, with an error in a change of 20%, against a bar of 13% and 44% for predicting no change", "least_change_taken_as_resolved": "22%"}, "refractive index": {"bar": "missed, with an error in a change of 11%, against a bar of 3.5% and 22% for predicting no change", "least_change_taken_as_resolved": "13%"}, "mean bond length": {"bar": "missed, with an error in a change of 2.7% among films, against a bar of 2% and 22% for predicting no change", "least_change_taken_as_resolved": "4%"}, "mean coordination number": {"bar": "missed, with an error in a change of 13% (15% among films), against a bar of 10% and 69% for predicting no change", "least_change_taken_as_resolved": "17%"}}, "failed": {"Tauc gap, between like materials": "an error in a change of 29%, against a bar of 9% and 24% for predicting no change"}}, "atoms_in_the_cell": {"Ge": 42, "Se": 58}, "density_g_per_cm3": 4.55, "youngs_modulus_gpa": 20.137, "mean_coordination": 2.82, "mean_bond_length_angstrom": 2.446, "formation_energy_ev_per_atom": -0.173, "static_dielectric_constant": 13.755, "refractive_index": 2.892, "tauc_gap_ev": 1.282, "bulk_modulus_gpa": 13.632, "shear_modulus_gpa": 8.03, "electronic_dielectric_constant": 7.802, "hse06_gap_between_levels_at_gamma_ev": 1.329, "failures": [], "structure_from_the_learned_potential": {"cubic_cell_side_angstrom": 13.963, "positions_angstrom": {"Ge": [[11.677, 13.269, 5.639], [10.79, 9.194, 13.392], [1.45, 6.093, 2.693], [3.317, 0.057, 0.749], [9.473, 6.331, 0.074], [13.886, 1.611, 0.208], [10.921, 9.462, 5.109], [12.339, 1.97, 7.97], [3.391, 5.053, 5.557], [0.249, 9.772, 7.851], [1.472, 8.838, 11.332], [13.881, 7.976, 5.961], [6.224, 6.413, 8.704], [3.005, 12.665, 4.14], [10.614, 1.816, 3.245], [5.544, 10.165, 4.293], [6.552, 4.567, 13.65], [12.029, 5.041, 2.35], [11.739, 5.13, 9.329], [0.267, 12.305, 8.011], [5.605, 2.948, 7.637], [8.236, 8.17, 6.748], [13.23, 2.555, 11.119], [6.084, 13.554, 8.047], [0.656, 3.678, 7.746], [7.577, 12.617, 10.913], [8.026, 1.275, 1.28], [4.692, 7.402, 12.084], [3.926, 5.328, 9.146], [8.464, 11.385, 6.969], [0.331, 0.071, 11.263], [3.081, 9.868, 1.738], [6.765, 1.878, 11.018], [12.665, 10.98, 10.86], [8.66, 5.439, 2.381], [3.565, 11.521, 9.594], [9.094, 9.082, 2.747], [6.22, 12.057, 1.517], [2.161, 2.723, 2.773], [8.882, 12.605, 3.719], [12.93, 8.877, 2.302], [6.177, 9.743, 9.343]], "Se": [[5.684, 9.763, 1.707], [2.18, 1.479, 13.206], [6.731, 7.485, 10.833], [5.596, 12.675, 3.761], [5.233, 3.011, 12.462], [12.68, 13.841, 13.235], [12.453, 13.062, 9.602], [0.224, 4.571, 10.071], [8.629, 9.692, 8.806], [3.395, 6.754, 3.932], [11.502, 7.643, 6.572], [13.153, 3.657, 13.265], [8.524, 12.342, 1.194], [11.04, 11.319, 6.905], [8.534, 0.7, 11.978], [2.02, 12.304, 1.793], [2.305, 2.984, 5.149], [12.101, 10.531, 0.878], [5.645, 8.252, 7.29], [13.4, 9.959, 4.363], [8.277, 1.11, 3.829], [5.37, 6.554, 0.221], [0.041, 13.53, 5.969], [12.266, 4.337, 6.986], [11.12, 7.459, 2.748], [2.261, 4.463, 1.2], [10.56, 1.207, 6.483], [2.202, 13.407, 8.712], [6.902, 3.865, 1.943], [5.554, 1.04, 6.302], [12.607, 9.086, 9.499], [4.14, 1.45, 2.471], [8.545, 8.605, 0.069], [11.014, 2.749, 10.039], [0.736, 7.782, 1.168], [11.344, 12.92, 3.338], [5.708, 4.738, 6.038], [8.401, 13.385, 8.57], [3.668, 2.97, 8.99], [10.161, 4.408, 3.923], [8.439, 6.005, 7.944], [2.31, 6.064, 7.458], [5.153, 13.049, 13.601], [7.631, 7.248, 3.522], [11.523, 6.963, 12.924], [3.013, 10.145, 4.362], [2.396, 9.4, 8.959], [5.131, 11.534, 7.389], [3.008, 5.952, 11.221], [10.246, 2.063, 0.835], [7.491, 3.118, 9.106], [10.474, 10.938, 11.821], [13.707, 5.419, 4.136], [0.703, 11.121, 12.074], [5.31, 0.023, 10.319], [8.553, 4.849, 12.439], [0.092, 1.555, 2.587], [3.685, 9.479, 12.467]]}}, "structure_relaxed_by_dft": {"cubic_cell_side_angstrom": 14.069, "positions_angstrom": {"Ge": [[11.556, 13.153, 5.645], [10.899, 9.302, 13.399], [1.521, 6.134, 2.491], [3.169, 13.912, 0.895], [9.572, 6.458, 0.04], [13.972, 1.583, 0.067], [10.329, 9.215, 5.52], [12.324, 1.75, 7.938], [3.199, 5.152, 5.549], [0.387, 9.833, 7.749], [1.696, 8.889, 11.292], [0.096, 8.115, 5.724], [6.588, 6.127, 8.721], [2.999, 13.056, 4.391], [10.744, 1.802, 3.318], [5.679, 10.499, 4.666], [6.637, 4.711, 13.765], [12.169, 5.156, 2.141], [11.905, 5.082, 8.999], [0.269, 12.362, 7.91], [5.479, 3.079, 7.784], [8.594, 8.293, 7.233], [13.324, 2.541, 11.016], [6.171, 13.742, 8.348], [0.774, 3.538, 7.747], [7.46, 12.927, 11.384], [8.024, 1.34, 1.271], [4.739, 7.417, 12.15], [3.862, 5.78, 9.103], [8.445, 11.552, 7.313], [0.368, 0.058, 11.227], [2.495, 9.901, 2.884], [6.75, 2.086, 11.114], [12.911, 10.985, 10.826], [8.833, 5.558, 2.354], [3.53, 11.733, 9.632], [9.422, 9.222, 2.856], [6.05, 11.971, 1.68], [2.126, 2.737, 2.679], [8.733, 12.775, 3.754], [13.193, 8.911, 2.087], [6.119, 9.535, 9.479]], "Se": [[5.429, 9.774, 2.181], [2.185, 1.245, 13.324], [6.802, 7.497, 10.924], [5.571, 12.946, 3.832], [5.251, 3.218, 12.573], [12.755, 13.941, 13.138], [12.613, 13.068, 9.579], [0.243, 4.565, 10.012], [8.652, 9.851, 9.165], [3.335, 6.892, 3.903], [11.847, 7.575, 6.402], [13.357, 3.644, 13.19], [8.337, 12.414, 1.25], [11.006, 11.207, 7.006], [8.523, 0.972, 12.16], [1.782, 12.413, 2.153], [2.26, 3.008, 5.059], [12.337, 10.585, 0.698], [6.095, 8.203, 7.268], [14.066, 10.072, 3.951], [8.331, 1.215, 3.835], [5.498, 6.714, 0.228], [13.895, 13.508, 5.852], [12.502, 4.002, 6.767], [11.401, 7.588, 2.818], [2.491, 4.462, 1.128], [10.397, 0.918, 6.591], [2.223, 13.508, 8.451], [7.042, 4.001, 1.954], [5.644, 1.084, 6.55], [12.847, 9.105, 9.42], [4.076, 1.39, 2.461], [8.688, 8.741, 0.086], [11.069, 2.782, 9.965], [0.793, 7.71, 0.862], [11.21, 12.793, 3.354], [5.533, 4.802, 6.09], [8.461, 13.481, 8.993], [3.65, 3.263, 9.195], [10.388, 4.452, 3.806], [9.029, 6.137, 8.046], [1.805, 5.92, 7.342], [4.954, 12.884, 13.831], [7.902, 7.356, 3.561], [11.605, 7.067, 12.957], [3.16, 10.59, 5.19], [2.575, 9.514, 8.852], [5.274, 11.721, 7.631], [3.012, 5.986, 11.407], [10.351, 1.878, 0.889], [7.511, 3.174, 9.12], [10.71, 11.032, 11.798], [13.885, 5.44, 3.926], [0.867, 11.22, 11.999], [5.262, 0.211, 10.549], [8.647, 4.932, 12.547], [14.044, 1.7, 2.458], [3.828, 9.548, 12.459]]}}, "run_times": ["melt and quench on a learned NEP in LAMMPS, and an anneal on PET-MAD-S 1.6, 6 runs (100 atoms): 879 to 1,271 s each on 4 vCPUs (AMD EPYC).", "r²SCAN+rVV10 relaxation in VASP, 6 runs (100 atoms): 599 to 1,491 s each on 16 vCPUs (AMD EPYC, Intel Xeon).", "r²SCAN response to a field in VASP, 4 runs (100 atoms): 952 to 1,137 s each on 16 vCPUs (Intel Xeon).", "r²SCAN+rVV10 force constants in VASP, 4 runs (100 atoms): 426 to 960 s each on 16 vCPUs (AMD EPYC, Intel Xeon).", "r²SCAN+rVV10 elastic constants in VASP, 6 runs (100 atoms): 595 to 1,159 s each on 16 vCPUs (AMD EPYC, Intel Xeon).", "HSE06 levels in VASP, 4 runs (100 atoms): 144 to 221 s each on 16 vCPUs (AMD EPYC, Intel Xeon).", "r²SCAN optical spectrum in VASP, 4 runs (100 atoms): 330 to 411 s each on 16 vCPUs (Intel Xeon)."]}